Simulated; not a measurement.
{"formula": "SrSbAs", "space_group": "P2_1/m", "property": "surface energy and work function", "of": {"face": "(0 0 1)", "terminations": ["Sb, with Sb at 0.23 Å beneath it as cut", "Sr, with As at 1.09 Å beneath it as cut"]}, "method": {"name": "r²SCAN+rVV10 on a slab", "program": "dft", "known_error": "In our r²SCAN tests, work functions were 0.2 eV too low on average and up to 0.7 (37 faces of 16 crystals), and five elements' mean surface energies within 21% of measurement; compounds' are untested."}, "notes": ["The surface stress is rough: in our test on one face of a metal, it went from 0.8 to 1.9 N/m with the mesh and the thickness.", "The cut breaks 21.0 Sr–Sb (3.42 to 3.54 Å) bonds per nm², for the two new faces together.", "The slab's two sides differ, so its energy and stress are their means, and any pair of numbers is in the order of the terminations.", "The slab is bare and stoichiometric. A learned potential (PET-OMat) chose its cut and starting positions, from which r²SCAN+rVV10 relaxed it, with its middle held. A reconstruction may have been missed, and no other thickness was tried.", "The values leave out spin–orbit coupling."], "caution": "Some of these results are doubtful; see the notes after them.", "structure": {"cell": {"a": 4.493, "b": 4.236, "c": 9.226, "beta": 102.56}, "sites": [["Sr", "2e", 0.0885, 0.25, 0.1992], ["Sb", "2e", 0.7122, 0.25, 0.4875], ["As", "2e", 0.4668, 0.25, 0.9217]], "relaxed_in": "r²SCAN+rVV10", "starting_structure": "a calculated one, made by putting other elements into a structure from the Materials Project or the Crystallography Open Database and relaxing it with the learned potential PET-OMat", "slab": {"atoms": 12, "thickness_A": 18.0, "surface_cell": {"a": 4.24, "b": 4.49, "gamma": 90.0}}}, "values": {"mean_surface_energy_J_per_m2": 0.91, "work_function_eV": [5.12, 2.18], "mean_tensile_surface_stress_averaged_over_directions_N_per_m": -0.5, "outer_atoms_move_out_from_slab_middle_A": [{"Sb": 0.24}, {"Sr": -0.29}]}, "ground_state": {"method": "r²SCAN+rVV10", "program": "dft", "energy_above_hull_meV_per_atom": 0, "magnetic_order": "none"}, "notes_on_the_results": {"notes": ["Those differ slightly, which adds to the error of any difference between the runs, and can by itself fail a check.", "The final run, on a finer mesh than the relaxation's, leaves forces of up to 0.10 eV/Å, so the moves are rough.", "Another cut of this face gives 0.95 J/m², as the mean of its two sides."]}, "run_times": {"this_property": ["The learned potential PET-OMat, first guess at the structure, which DFT may not use (6 atoms): 8 s on 4 vCPUs (AMD EPYC).", "The learned potential PET-OMat, screening and relaxations of candidate slabs, 3 runs (at most 112 atoms): from 24 s (1 face) to 2.3 min (15 faces) on 16 vCPUs, summing to 3.1 min.", "r²SCAN+rVV10 relaxation in a fixed cell, 3 runs (cell with vacuum): from 45 s (12 atoms, 81 k-points, 6 steps) to 70 s (24 atoms, 36 k-points, 5 steps) on 16 vCPUs (Intel Xeon), summing to 2.7 min.", "r²SCAN+rVV10 single point, 7 runs: from 9 s (6 atoms, 1,170 k-points) to 81 s (24 atoms, 78 k-points, cell with vacuum) on 16 vCPUs, summing to 4.0 min.", "r²SCAN+rVV10 relaxation in a fixed cell (24 atoms, 36 k-points, cell with vacuum, 4 steps): 9.1 min on 16 vCPUs (Intel Xeon).", "r²SCAN+rVV10 single point (24 atoms, 81 k-points, cell with vacuum): 3.6 min on 16 vCPUs (Intel Xeon).", "Together these used 6.0 vCPU-hours.", "These runs were for 4 cuts of its faces together."]}}